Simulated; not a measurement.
{"formula": "HfSiTe4", "space_group": "Cmc2_1", "property": "band gap", "method": {"name": "HSE06, without phonons or spin–orbit coupling, but for the values that name the coupling", "program": "dft", "known_error": "In our tests on 27 semiconductors to which it gave under 1 eV, HSE06 missed the measured gap by 0.2 eV on average."}, "notes": ["The change that spin–orbit coupling makes to the gap is from HSE06 made self-consistent with it.", "In our tests on 16 gaps under 4 eV, HSE06 with the coupling was 0.2 eV narrower than measured on average, and it can be 1 eV narrower in an ionic crystal.", "Coordinates of k are in the reciprocal axes of the conventional cell."], "structure": {"cell": {"a": 3.967, "b": 16.056, "c": 10.93}, "sites": [["Hf", "4a", 0, 0.1551, 0], ["Si", "4a", 0, 0.2691, 0.1898], ["Te", "4a", 0, 0.1258, 0.7224], ["Te", "4a", 0, 0.2206, 0.4184], ["Te", "4a", 0, 0.3976, 0.6871], ["Te", "4a", 0, 0.4793, 0.4669]], "relaxed_in": "r²SCAN+rVV10", "starting_structure": "a calculated one from the Alexandria database"}, "values": {"band_gap_eV": 0.85, "gap_type": "indirect", "valence_top_at": "zone-boundary point k = (0, 1, 0)", "conduction_bottom_at": "zone-boundary point k = (0, 0, 0.5)", "least_direct_gap_eV": 0.9, "least_direct_gap_at": "zone-boundary point k = (0, 1, 0)", "band_gap_with_spin_orbit_eV": 0.74, "least_direct_gap_with_spin_orbit_eV": 0.8}, "ground_state": {"method": "r²SCAN+rVV10", "program": "dft", "energy_above_hull_meV_per_atom": 31, "band_gap_eV": 0.54, "band_gap_with_spin_orbit_eV": 0.46, "magnetic_order": "none"}, "run_times": {"this_property": ["HSE06 single point with band energies, 2 runs (12 atoms): 17 s (10 k-points, bands at 2 k-points) and 75 s (81 k-points, bands at 6 k-points) on 16 vCPUs (AMD EPYC).", "HSE06+SOC single point with band energies (12 atoms, 10 k-points, bands at 2 k-points): 67 s on 32 vCPUs (AMD EPYC).", "Together these used 60 vCPU-minutes."]}}